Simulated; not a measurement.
{"title": "First ligand exchange, on hydroxylated α-Al₂O₃(0001), with 15.3 bridging OH per nm²: Mo(NtBu)₂(NMe₂)₂ binds at O–H and loses NMe₂ as HNMe₂", "sort": "first ligand exchange", "process": "Steps of this sort occur in a precursor's half-cycle of atomic layer deposition. These molecules and this surface are one of many combinations that were calculated for comparison, and need not be a working process.", "equation": "O–H* + Mo(NtBu)₂(NMe₂)₂ → O–Mo(NtBu)₂(NMe₂)* + HNMe₂", "notation": "A star marks what is bound to the surface. NtBu is tert-butylimido and NMe₂ is dimethylamido.", "surface": "hydroxylated α-Al₂O₃(0001), with 15.3 bridging OH per nm²", "molecules": ["Mo(NtBu)₂(NMe₂)₂, bis(tert-butylimido)bis(dimethylamido)molybdenum", "HNMe₂, dimethylamine"], "series": [{"series": "on several surfaces: Mo(NtBu)₂(NMe₂)₂ binds at X–H and loses NMe₂ as HNMe₂", "what_changes": "the surface", "here": "hydroxylated α-Al₂O₃(0001), with 15.3 bridging OH per nm²"}, {"series": "on hydroxylated α-Al₂O₃(0001), with 15.3 bridging OH per nm²: M(NtBu)₂(NMe₂)₂ binds at O–H and loses NMe₂ as HNMe₂", "what_changes": "the central atom M", "here": "Mo"}], "method": {"slab": "The slab was cut from the bulk crystal, with 4 Al–O₃–Al layers, of which the lowest is held. Each outer Al was replaced by three H. Its back is bare and relaxed. The cell has r²SCAN+rVV10's own lattice constants. For this record DFT relaxed all but the 35 held atoms of the slab's 154 (Al₄₉H₂₁O₈₄), in a periodic cell of 12.58 by 12.58 Å at 120° (1.37 nm²) that is 27.5 Å high.", "dft": "Plane-wave PAW DFT in our DFT code, with a cutoff of 540 eV (around which the plane waves fade out), the Γ point alone, Gaussian smearing of 0.01 eV and a dipole correction. Each gas is one molecule in a box, at the same cutoff. Structures were converged on r²SCAN+rVV10's own forces, to 0.03 eV/Å unless a doubt says otherwise, by our optimiser, in which a learned potential only chooses the next point. Each energy is then a single point with a search for lower electronic states, magnetic ones included. The values in HSE06-D3(BJ), rev-vdW-DF2, RPBE and ωB97M-V are such single points on r²SCAN+rVV10's structures, and not those methods' own minima or saddles. RPBE has no dispersion term, so can put a state that dispersion binds, as it does a large adsorbed molecule, far too high.", "search": "Paths were searched with the potential PET-MAD (PET-MAD-S 1.6, learned from r²SCAN without spin), with D3(BJ) added. From 28 choices of reacting atoms it relaxed 224 poses with the bonds half made, tried to climb from 38 of them to saddles, and drove the bonds from 20 other starts, and found 33 paths, repeats included. The choices were of these sorts: at an OH bonded to two Al, with that group's own hydrogen; at an OH bonded to two Al, with the proton of a neighbour, an OH bonded to two Al; at an OH bonded to two Al, with that group's own hydrogen, from a start that also touches an OH bonded to two Al. A second learned potential made 192 further searches for saddles and relaxed 200 poses of the adsorbed gas. The path that is given began as the second potential's proposal. 9 of the lowest paths were then tried in DFT. The record gives one that runs downhill from the gas if there is one, and otherwise the lowest, preferring those without side reactions. Each saddle has a negative curvature in DFT, and was followed down on both sides. A lower path, or another reaction altogether, may exist. Any barrier between the gas and the path's start wasn't searched for in DFT.", "zero_point_terms": "They are harmonic, from the vibrations of 20 atoms at and around the reacting bonds, with all the others held. Each is for r²SCAN+rVV10's own states, and needn't suit a method whose value is between others. None is given for a value whose free molecule isn't wholly among those atoms.", "warnings": "The optimiser's points go through the program's interface for dynamics, which can warn of a trajectory's energy whenever the search jumps to an unrelated structure. A real change of electronic state at a given structure shows against its single point, and is then listed as a doubt."}, "known_errors": ["This sort of step missed our check against measurements. Against 4 measured apparent activation energies, of silanes with silica's OH and of water with Al–CH₃, with zero-point terms added, r²SCAN+rVV10 was off by 0.27 eV on average (31% of their mean size), and too low in 2. On the same structures the error was 0.26 eV (30%) in HSE06-D3(BJ), 0.28 eV (33%) in rev-vdW-DF2, 0.48 eV (56%) in RPBE. Of 5 differences over 0.3 eV between those cases, r²SCAN+rVV10 had the right sign in 3, and was off by 0.45 eV (55%) on average. One reference was measured in supercritical CO₂, and one is our slope through two measured rates. No barrier of a metal precursor, or on a nitride, was checked. As a rough test of energies, one molecule's ligand exchanges in r²SCAN+rVV10 released this share of a whole cycle's measured heat, which includes the film's condensation: 72% for Al₂O₃.", "In 97 random steps of this kind, searched with one potential, a second search with twice the tries found a path more than 0.1 eV lower, or one with no barrier, in 16, where barriers averaged 0.9 eV. Three slower ones hadn't ended, and neither search can find a mechanism that wasn't among its routes.", "On our structures, mostly of non-metals, VASP's single points repeated 133 of r²SCAN+rVV10's barriers to 0.008 eV on average (1% of their mean size), and 159 reaction energies to 0.012 eV (1%). A finer k-mesh moved such values by under 0.01 eV on average (under 1%), and by 0.17 eV at most.", "Energies are electronic ones, extrapolated to no smearing, with no zero-point, thermal or entropy terms and no spin–orbit coupling. They hold for this slab and coverage, and the slab's size wasn't varied for this case."], "doubts": ["Some of these results are doubtful; see the notes after them."], "reacting_bonds": {"site_and_mechanism": "at an OH bonded to two Al, with the proton of a neighbour, an OH bonded to two Al", "bonds_to_form": ["H141–N185", "Mo155–O114"], "bonds_to_break": ["O121–H141"], "bonds_free_to_break_or_stay": ["Mo155–N185"]}, "outcome": "One saddle was found on the path.", "values": [{"quantity": "barrier", "definition": "The energy of the saddle less that of the adsorbed complex. The path itself starts 0.17 eV above the latter, and no barrier between those two was calculated.", "eV": {"r²SCAN+rVV10": 0.76, "HSE06-D3(BJ)": 0.82, "rev-vdW-DF2": 0.77, "RPBE": 1.78, "ωB97M-V": 0.92}, "agreement": "The slab's 4 methods with dispersion span 0.16 eV, or 21% of r²SCAN+rVV10's value.", "zero_point_term_to_add_eV": {"r²SCAN+rVV10": -0.08}}, {"quantity": "saddle's energy from the gas", "definition": "The energy of the saddle less that of the reactants apart. It's negative where the saddle lies below the gas's level.", "eV": {"r²SCAN+rVV10": -0.27, "HSE06-D3(BJ)": -0.35, "rev-vdW-DF2": -0.09, "RPBE": 2.41, "ωB97M-V": -0.19}, "agreement": "The slab's 4 methods with dispersion agree on the sign, and span 0.26 eV, or 96% of r²SCAN+rVV10's value. RPBE, without dispersion, has the opposite sign to r²SCAN+rVV10."}, {"quantity": "reverse barrier", "definition": "The energy of the saddle less that of the path's end.", "eV": {"r²SCAN+rVV10": 0.41, "HSE06-D3(BJ)": 0.4, "rev-vdW-DF2": 0.4, "RPBE": 0.34, "ωB97M-V": 0.5}, "agreement": "The slab's 4 methods with dispersion span 0.10 eV, or 24% of r²SCAN+rVV10's value.", "zero_point_term_to_add_eV": {"r²SCAN+rVV10": -0.15}}, {"quantity": "largest rise", "definition": "Each method's own largest rise from one state to a later one, between the reactants and the products, among the states that it calculated. In r²SCAN+rVV10 it's from the adsorbed complex to the saddle.", "eV": {"r²SCAN+rVV10": 0.76, "HSE06-D3(BJ)": 0.82, "rev-vdW-DF2": 0.77, "RPBE": 2.41, "ωB97M-V": 0.92}, "agreement": "The slab's 4 methods with dispersion span 0.16 eV, or 21% of r²SCAN+rVV10's value.", "zero_point_term_to_add_eV": {"r²SCAN+rVV10": -0.08}}, {"quantity": "adsorption energy", "definition": "The energy of the adsorbed complex less that of the reactants apart. It's negative where the gas binds, before it reacts. Only places near the reacting sites were searched.", "eV": {"r²SCAN+rVV10": -1.03, "HSE06-D3(BJ)": -1.17, "rev-vdW-DF2": -0.86, "RPBE": 0.63, "ωB97M-V": -1.11}, "agreement": "The slab's 4 methods with dispersion agree on the sign, and span 0.31 eV, or 30% of r²SCAN+rVV10's value. RPBE, without dispersion, has the opposite sign to r²SCAN+rVV10."}, {"quantity": "reaction energy", "definition": "The energy of the products apart less that of the reactants apart. It's negative where the step releases energy. The surface after was relaxed from this path's end, and may not be in its lowest form.", "eV": {"r²SCAN+rVV10": -1.45, "HSE06-D3(BJ)": -1.72, "rev-vdW-DF2": -1.25, "RPBE": 0.36, "ωB97M-V": -1.57}, "agreement": "The slab's 4 methods with dispersion agree on the sign, and span 0.47 eV, or 32% of r²SCAN+rVV10's value. RPBE, without dispersion, has the opposite sign to r²SCAN+rVV10."}, {"quantity": "reaction energy before anything leaves", "definition": "The energy of the path's end less that of the reactants apart.", "eV": {"r²SCAN+rVV10": -0.67, "HSE06-D3(BJ)": -0.76, "rev-vdW-DF2": -0.49, "RPBE": 2.07, "ωB97M-V": -0.69}, "agreement": "The slab's 4 methods with dispersion agree on the sign, and span 0.27 eV, or 40% of r²SCAN+rVV10's value. RPBE, without dispersion, has the opposite sign to r²SCAN+rVV10."}, {"quantity": "desorption energy of what leaves", "definition": "The energy of the products apart less that of the path's end. It includes the surface's relaxation afterwards, and no barrier to it was searched for.", "eV": {"r²SCAN+rVV10": -0.77, "HSE06-D3(BJ)": -0.96, "rev-vdW-DF2": -0.76, "RPBE": -1.71, "ωB97M-V": -0.87}, "agreement": "The slab's 4 methods with dispersion agree on the sign, and span 0.20 eV, or 26% of r²SCAN+rVV10's value. RPBE, without dispersion, has the same sign as r²SCAN+rVV10.", "zero_point_term_to_add_eV": {"r²SCAN+rVV10": -0.09}}], "rate_constants": {"about": "log₁₀ of rates in s⁻¹ over one saddle at one site, by harmonic transition-state theory. Each takes its method's energies, and r²SCAN+rVV10's quantum vibrations of the atoms that the zero-point terms cover, with those under 50 cm⁻¹ raised to that. The spread is that of the methods with dispersion. It isn't the whole error, since tunnelling, other paths, anharmonic motion and the other atoms' entropy are left out. None is given where a barrier is too low for the theory, or from a molecule that the method binds by under 3kT. They haven't been checked against measurements, and aren't rates of growth or etching.", "tables": [{"of": "From the adsorbed complex over the saddle. The molecule can desorb instead, so this doesn't rank gases by how readily they react.", "rates": [{"celsius": 100, "log10_per_second": {"r²SCAN+rVV10": 2.5, "HSE06-D3(BJ)": 1.7, "rev-vdW-DF2": 2.4, "RPBE": null, "ωB97M-V": 0.4}, "spread_in_decades": 2.1}, {"celsius": 200, "log10_per_second": {"r²SCAN+rVV10": 4.4, "HSE06-D3(BJ)": 3.8, "rev-vdW-DF2": 4.3, "RPBE": null, "ωB97M-V": 2.7}, "spread_in_decades": 1.7}, {"celsius": 300, "log10_per_second": {"r²SCAN+rVV10": 5.6, "HSE06-D3(BJ)": 5.1, "rev-vdW-DF2": 5.5, "RPBE": null, "ωB97M-V": 4.2}, "spread_in_decades": 1.4}, {"celsius": 400, "log10_per_second": {"r²SCAN+rVV10": 6.4, "HSE06-D3(BJ)": 6.0, "rev-vdW-DF2": 6.4, "RPBE": null, "ωB97M-V": 5.3}, "spread_in_decades": 1.1}]}]}, "notes": ["A separate search over sites and conformers found no product of this equation alone that lies more than 0.05 eV below this path's."], "states": {"about": "All of these are r²SCAN+rVV10's, unless a key names another method. An atom's number is its place in the cell, and a bonded neighbour is any atom within about 1.3 times the sum of the covalent radii, which at a saddle can be a mere contact. Energies count from the surface before the step, with any arriving gas far away. An imaginary wavenumber is from DFT's curvature along a direction that the optimiser's model gave, so its size is a lower limit. Stiff vibrations are the harmonic ones above 1300 cm⁻¹, of the atoms around the reacting bonds alone. A slab's gap and edges are those of the whole thin slab at its k-points, surface states and underside included, so they aren't the material's own. Where a molecule has no bound empty level, its LUMO is a state of its box. The dipole is the whole cell's, and is positive where its positive end is on top.", "in_order": [{"state": "the surface before the step", "is": "a minimum", "lengths_Å": {"O121–H141": 0.96}, "stiff_vibrations_per_cm": [3837, 3897], "bonded_neighbours_Å": {"O114": "H135 0.96, Al110 1.83, Al100 1.94", "O121": "H141 0.96, Al107 1.82, Al100 1.93", "H141": "O121 0.96"}, "bader_charges_e": {"O114": -1.43, "O121": -1.44, "H141": 0.57}, "gap_eV": {"r²SCAN+rVV10": 5.0, "HSE06-D3(BJ)": 5.69}, "band_edges_from_the_vacuum_eV": {"r²SCAN+rVV10": {"highest_filled": -5.57, "lowest_empty": -0.57}, "HSE06-D3(BJ)": {"highest_filled": -6.32, "lowest_empty": -0.63}}, "dipole_e_Å": 0.84}, {"state": "the arriving gas", "is": "a molecule of MoC₁₂H₃₀N₄", "lengths_Å": {"Mo155–N185": 1.97}, "bonded_neighbours_Å": {"Mo155": "N160 1.76, N174 1.76, N185 1.97, N194 1.97", "N185": "C186 1.45, C184 1.45, Mo155 1.97"}, "bader_charges_e": {"Mo155": 2.28, "N185": -1.19}, "homo_lumo_gap_eV": {"r²SCAN+rVV10": 3.37, "HSE06-D3(BJ)": 4.25}}, {"state": "the adsorbed complex", "is": "a minimum off the path, the lowest that was found with the gas whole, which may lie at another site", "energy_eV": -1.03, "lengths_Å": {"Mo155–N185": 1.96, "H166–H145": 2.03, "H161–H141": 2.03}, "bonded_neighbours_Å": {"H141": "O121 0.96", "H145": "O125 0.96", "Mo155": "N160 1.76, N174 1.76, N185 1.96, N194 1.98", "H161": "C156 1.09", "H166": "C158 1.09", "N185": "C186 1.45, C184 1.45, Mo155 1.96"}, "bader_charges_e": {"H141": 0.57, "H145": 0.57, "Mo155": 2.28, "H161": 0.01, "H166": 0.03, "N185": -1.18, "sum over the atoms from the gas": 0.01}, "gap_eV": {"r²SCAN+rVV10": 3.35, "HSE06-D3(BJ)": 4.14}, "dipole_e_Å": 0.98}, {"state": "the path's start", "is": "a minimum", "energy_eV": -0.86, "lengths_Å": {"H141–N185": 1.93, "Mo155–O114": 3.33, "O121–H141": 0.97, "Mo155–N185": 1.99}}, {"state": "the saddle", "is": "a saddle", "energy_eV": -0.27, "lengths_Å": {"H141–N185": 1.28, "Mo155–O114": 2.21, "O121–H141": 1.2, "Mo155–N185": 2.19}, "angles_deg": {"O121–H141–N185": 169, "Mo155–N185–H141": 112, "N185–Mo155–O114": 78}, "imaginary_wavenumber_per_cm": 599, "bonded_neighbours_Å": {"O114": "H135 0.98, Al110 1.90, Mo155 2.21", "O121": "H141 1.20, Al107 1.78, Al100 1.83", "H141": "O121 1.20, N185 1.28", "Mo155": "N160 1.76, N174 1.76, N194 2.06, N185 2.19, O114 2.21", "N185": "H141 1.28, C186 1.46, C184 1.46, Mo155 2.19"}, "bader_charges_e": {"O114": -1.39, "O121": -1.55, "H141": 0.58, "Mo155": 2.32, "N185": -1.15}, "gap_eV": {"r²SCAN+rVV10": 3.15, "HSE06-D3(BJ)": 4.11}, "dipole_e_Å": 1.04, "other_bonds_since_the_reactants": "Al100–O114 parted"}, {"state": "the path's end", "is": "a minimum", "energy_eV": -0.67, "lengths_Å": {"H141–N185": 1.04, "Mo155–O114": 2.0, "O121–H141": 2.29, "Mo155–N185": 2.33}, "bonded_neighbours_Å": {"O114": "Al110 1.87, Mo155 2.00", "O121": "H135 0.98, Al107 1.82, Al100 1.88", "H141": "N185 1.04", "Mo155": "N174 1.77, N160 1.77, N194 2.09, N185 2.33, O114 2.00", "N185": "H141 1.04, C184 1.46, C186 1.47, Mo155 2.33"}, "bader_charges_e": {"O114": -1.4, "O121": -1.49, "H141": 0.49, "Mo155": 2.36, "N185": -1.13}, "gap_eV": {"r²SCAN+rVV10": 2.84, "HSE06-D3(BJ)": 3.81}, "dipole_e_Å": 0.92, "other_bonds_since_the_reactants": "O121–H135 formed, and Al100–O114 and O114–H135 parted"}, {"state": "the surface after the step", "is": "a minimum", "lengths_Å": {"Mo155–O114": 1.9}, "stiff_vibrations_per_cm": [3649], "bonded_neighbours_Å": {"O114": "Al110 1.85, Al100 2.00, Mo155 1.90", "O121": "H135 0.97, Al107 1.82, Al100 1.90", "Mo155": "N160 1.75, N174 1.76, N194 1.99, O114 1.90"}, "bader_charges_e": {"O114": -1.39, "O121": -1.48, "Mo155": 2.38}, "gap_eV": {"r²SCAN+rVV10": 3.82, "HSE06-D3(BJ)": 4.74}, "band_edges_from_the_vacuum_eV": {"r²SCAN+rVV10": {"highest_filled": -5.16, "lowest_empty": -1.34}, "HSE06-D3(BJ)": {"highest_filled": -5.73, "lowest_empty": -0.99}}, "dipole_e_Å": 1.01, "other_bonds_since_the_reactants": "O121–H135 formed, and O114–H135 parted"}, {"state": "the leaving gas", "is": "a molecule of C₂H₇N", "lengths_Å": {"H141–N185": 1.01}, "bonded_neighbours_Å": {"H141": "N185 1.01", "N185": "H141 1.01, C186 1.45, C184 1.45"}, "bader_charges_e": {"H141": 0.34, "N185": -1.03}, "homo_lumo_gap_eV": {"r²SCAN+rVV10": 5.15, "HSE06-D3(BJ)": 5.6}}]}, "structures": {"about": "Positions in Å of the reacting groups and the atoms that hold them, with the vacuum along +z. The slab is periodic in its plane, so two bonded atoms may be printed a cell apart. The minima and saddles are r²SCAN+rVV10's.", "the path's start": "Al100 1.79 5.20 11.43; Al107 -0.91 4.70 11.73; Al110 2.72 7.79 11.71; O114 1.60 6.70 12.64; O121 0.61 4.28 12.61; H135 0.80 7.23 12.61; H141 0.77 4.69 13.47; Mo155 1.40 6.84 15.96; C156 0.93 7.94 19.77; C157 0.57 6.65 19.02; C158 -0.94 6.41 19.14; C159 1.32 5.45 19.62; N160 0.91 6.78 17.63; H161 0.41 8.79 19.33; H162 2.01 8.13 19.72; H163 0.65 7.86 20.82; H164 -1.23 5.50 18.60; H165 -1.23 6.30 20.18; H166 -1.50 7.25 18.71; H167 2.40 5.59 19.55; H168 1.06 4.54 19.08; H169 1.05 5.32 20.67; C170 5.13 5.93 16.46; C171 4.41 7.28 16.51; C172 4.21 7.73 17.95; C173 5.25 8.33 15.76; N174 3.13 7.13 15.84; H175 4.57 5.18 17.03; H176 5.21 5.59 15.43; H177 6.13 6.01 16.89; H178 3.71 8.70 17.98; H179 3.59 7.01 18.48; H180 5.17 7.82 18.46; H181 5.61 7.94 14.80; H182 6.14 8.58 16.35; H183 4.67 9.24 15.60; C184 2.03 3.94 15.45; N185 1.01 4.98 15.37; C186 -0.28 4.45 15.77; H187 2.97 4.31 15.04; H188 2.18 3.61 16.49; H189 1.72 3.08 14.85; H190 -0.52 3.57 15.16; H191 -1.08 5.18 15.62; H192 -0.28 4.13 16.82; C193 -1.04 8.42 15.68; N194 0.36 8.45 15.31; C195 0.94 9.76 15.63; H196 -1.47 7.43 15.48; H197 -1.61 9.16 15.10; H198 -1.19 8.64 16.75; H199 1.93 9.84 15.20; H200 1.00 9.92 16.72; H201 0.30 10.56 15.23", "the saddle": "Al100 1.82 5.05 11.23; Al107 -0.87 4.74 11.74; Al110 2.62 7.78 11.82; O114 1.59 6.92 13.15; O121 0.70 4.50 12.56; H135 1.06 6.12 12.97; H141 1.09 4.59 13.69; Mo155 1.63 6.93 15.37; C156 0.83 7.80 19.17; C157 0.58 6.51 18.36; C158 -0.93 6.23 18.36; C159 1.31 5.34 19.03; N160 1.09 6.69 17.02; H161 0.33 8.65 18.69; H162 1.89 8.02 19.24; H163 0.43 7.68 20.18; H164 -1.17 5.33 17.80; H165 -1.27 6.10 19.39; H166 -1.48 7.07 17.92; H167 2.39 5.50 19.03; H168 1.10 4.41 18.50; H169 0.97 5.23 20.06; C170 5.28 6.10 16.29; C171 4.53 7.44 16.31; C172 4.15 7.81 17.74; C173 5.42 8.53 15.71; N174 3.35 7.30 15.46; H175 4.68 5.32 16.77; H176 5.48 5.81 15.26; H177 6.23 6.19 16.82; H178 3.62 8.77 17.75; H179 3.50 7.05 18.16; H180 5.04 7.90 18.35; H181 5.84 8.20 14.76; H182 6.26 8.73 16.39; H183 4.86 9.45 15.58; C184 2.38 3.97 15.43; N185 1.28 4.81 14.94; C186 0.02 4.30 15.47; H187 3.30 4.25 14.92; H188 2.51 4.07 16.52; H189 2.16 2.92 15.21; H190 -0.16 3.29 15.08; H191 -0.81 4.94 15.15; H192 0.03 4.24 16.56; C193 -0.79 8.61 15.59; N194 0.59 8.69 15.13; C195 1.21 9.91 15.61; H196 -1.23 7.64 15.32; H197 -1.39 9.40 15.13; H198 -0.86 8.71 16.69; H199 2.18 10.04 15.13; H200 1.35 9.90 16.70; H201 0.57 10.78 15.38", "the path's end": "Al100 1.81 5.09 11.25; Al107 -0.91 4.72 11.71; Al110 2.59 7.74 11.89; O114 1.64 6.79 13.19; O121 0.66 4.44 12.59; H135 0.78 5.22 13.15; H141 2.45 4.66 13.99; Mo155 1.84 7.04 15.17; C156 0.44 7.57 18.89; C157 0.63 6.30 18.05; C158 -0.73 5.61 17.88; C159 1.58 5.36 18.82; N160 1.21 6.65 16.78; H161 -0.26 8.25 18.42; H162 1.38 8.10 19.03; H163 0.04 7.31 19.88; H164 -0.64 4.68 17.34; H165 -1.17 5.40 18.86; H166 -1.42 6.27 17.34; H167 2.56 5.83 18.93; H168 1.72 4.42 18.30; H169 1.18 5.15 19.81; C170 5.42 6.96 16.64; C171 4.47 8.13 16.38; C172 3.84 8.58 17.70; C173 5.28 9.28 15.77; N174 3.45 7.73 15.42; H175 4.91 6.16 17.16; H176 5.82 6.58 15.69; H177 6.26 7.30 17.25; H178 3.20 9.45 17.54; H179 3.24 7.78 18.11; H180 4.62 8.85 18.42; H181 5.92 8.89 14.97; H182 5.94 9.72 16.53; H183 4.63 10.07 15.38; C184 3.51 4.28 15.63; N185 2.28 4.76 15.01; C186 1.16 3.89 15.39; H187 4.36 4.80 15.18; H188 3.50 4.49 16.70; H189 3.63 3.20 15.49; H190 1.26 2.91 14.91; H191 0.21 4.32 15.08; H192 1.15 3.77 16.47; C193 -0.79 8.41 15.43; N194 0.57 8.70 15.02; C195 1.00 9.95 15.61; H196 -1.12 7.45 15.00; H197 -1.47 9.19 15.06; H198 -0.90 8.35 16.52; H199 1.99 10.22 15.23; H200 1.07 9.89 16.71; H201 0.29 10.75 15.38"}, "notes_on_the_results": {"doubts": ["The products apart lie below the path's end, so the surface or the molecule has rearranged, and the desorption energy is no plain binding energy.", "By the path's end, O114–H135 parted too. The equation doesn't show that, and the energies include it."]}, "run_times": ["search for the step's paths with the learned potential PET-MAD and D3(BJ) (201 atoms): 9,389 s on 16 vCPUs (AMD EPYC).", "first guesses at the step's saddles with the learned potential PET-MAD and D3(BJ) (201 atoms): 1,046 s on 16 vCPUs (Intel Xeon).", "searches for saddles and their ends with a learned potential, and not DFT, 3 runs (201 atoms): 48 to 329 s each on one shared H100.", "turning groups about their bonds, with no energies: 3 s on 4 vCPUs (AMD EPYC).", "relaxations with a learned potential, and not DFT, 2 runs (191 to 201 atoms): 45 to 53 s each on one shared H100.", "checks of the proposed structures with the learned potential PET-MAD and D3(BJ), 2 runs (201 atoms): 100 to 724 s each on 8 vCPUs (AMD EPYC).", "r²SCAN+rVV10 relaxation in our DFT code, with the learned potential PET-MAD choosing the steps, 10 runs (154 to 201 atoms): 34 to 283 s each on 16 vCPUs (AMD EPYC).", "r²SCAN+rVV10 single point in our DFT code, with a search for lower electronic states, 13 runs (154 to 201 atoms): 51 to 321 s each on 16 vCPUs (AMD EPYC, Intel Xeon).", "r²SCAN+rVV10 relaxation of a molecule in our DFT code, with the learned potential PET-MAD choosing the steps (47 atoms): 85 s on 16 vCPUs (Intel Xeon).", "r²SCAN+rVV10 single point of a molecule in our DFT code, with a search for lower electronic states (47 atoms): 122 s on 16 vCPUs (Intel Xeon).", "r²SCAN+rVV10 search for saddles and their ends in our DFT code, with the learned potential PET-MAD choosing the steps (201 atoms): 10,340 s on 16 vCPUs (AMD EPYC).", "search for the lowest product with the learned potential PET-MAD and D3(BJ) (201 atoms): 2,279 s on 16 vCPUs (AMD EPYC).", "r²SCAN+rVV10 relaxation of a molecule in our DFT code, with the learned potential PET-MAD choosing the steps, 2 runs (10 atoms): 26 to 63 s each on 8 vCPUs (AMD EPYC, Intel Xeon).", "r²SCAN+rVV10 single point of a molecule in our DFT code, with a search for lower electronic states, 2 runs (10 atoms): 19 to 25 s each on 8 vCPUs (AMD EPYC).", "rev-vdW-DF2 single point of a molecule in our DFT code, with a search for lower electronic states (47 atoms): 48 s on 16 vCPUs (AMD EPYC).", "RPBE single point of a molecule in our DFT code, with a search for lower electronic states (47 atoms): 28 s on 16 vCPUs (AMD EPYC).", "HSE06-D3(BJ) single point of a molecule in our DFT code, with a search for lower electronic states (47 atoms): 12 s on one H200.", "ωB97M-V single point of a molecule in our DFT code, with a search for lower electronic states (47 atoms): 21 s on one H200.", "rev-vdW-DF2 single point of a molecule in our DFT code, with a search for lower electronic states (10 atoms): 20 s on 8 vCPUs (AMD EPYC).", "RPBE single point of a molecule in our DFT code, with a search for lower electronic states (10 atoms): 13 s on 8 vCPUs (AMD EPYC).", "HSE06-D3(BJ) single point of a molecule in our DFT code, with a search for lower electronic states (10 atoms): 24 s on 8 vCPUs (AMD EPYC).", "ωB97M-V single point of a molecule in our DFT code, with a search for lower electronic states (10 atoms): 57 s on 8 vCPUs (AMD EPYC).", "rev-vdW-DF2 single point in our DFT code, with a search for lower electronic states (154 atoms): 34 s on 16 vCPUs (AMD EPYC).", "RPBE single point in our DFT code, with a search for lower electronic states (154 atoms): 23 s on 16 vCPUs (AMD EPYC).", "HSE06-D3(BJ) single point in our DFT code, with a search for lower electronic states (154 atoms): 17 s on one H200.", "ωB97M-V single point in our DFT code, with a search for lower electronic states (154 atoms): 31 s on one H200.", "rev-vdW-DF2 single points on 4 structures in our DFT code, with a search for lower electronic states (201 atoms): 351 s on 16 vCPUs (AMD EPYC).", "RPBE single points on 4 structures in our DFT code, with a search for lower electronic states (201 atoms): 284 s on 16 vCPUs (AMD EPYC).", "HSE06-D3(BJ) single points on 4 structures in our DFT code, with a search for lower electronic states (201 atoms): 51 s on one H200.", "ωB97M-V single points on 4 structures in our DFT code, with a search for lower electronic states (201 atoms): 106 s on one H200.", "r²SCAN+rVV10 force constants by finite differences in our DFT code, 6 runs (47 to 201 atoms): 377 to 1,484 s each on 16 vCPUs (AMD EPYC).", "r²SCAN+rVV10 force constants by finite differences in our DFT code (10 atoms): 162 s on 8 vCPUs (AMD EPYC)."]}